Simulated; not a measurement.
{"formula": "TlCu(SeO4)(OH)", "space_group": "P2_1/m", "property": "altermagnetism and spin splitting", "method": {"name": "r²SCAN+U (U = 3 eV on Cu)", "program": "dft", "known_error": "Its classing of a given order agreed with a second analysis for all 137 antiferromagnets in our tests, and r²SCAN overstated the largest splitting by 40% in the one metal that we set against photoemission (Yang et al., arXiv:2405.12575)."}, "notes": ["These values belong to the calculated collinear order, which may well not be the real one, and another order would have others.", "A mean splitting is over a k-mesh with points where symmetry allows no splitting, which in our tests made it typically 5% too low, and can hide most of a small one.", "The remaining notes are on the crystal's structure and ground state.", "In our tests on ten oxides and oxychlorides of divalent Cu, the gap in r²SCAN with a U missed measured ones by 0.4 eV on average, and was from 1.0 too narrow to 0.4 too wide.", "r²SCAN+U can choose the wrong magnetic order, or give one to a crystal that really has none.", "Where Cu is beyond divalent, the gap and the moments can be false: r²SCAN with a U gave both to LaCuO₃, whose films are paramagnetic metals (Wang et al., arXiv:2504.07369, 2025)."], "caution": "Some of these results are doubtful; see the notes after them.", "structure": {"cell": {"a": 4.572, "b": 5.954, "c": 9.089, "beta": 94.18}, "sites": [["Tl", "2e", 0.0938, 0.25, 0.3839], ["Cu", "2a", 0, 0, 0], ["H", "2e", 0.4011, 0.25, 0.1008], ["Se", "2e", 0.4825, 0.25, 0.7724], ["O", "2e", 0.1887, 0.25, 0.1006], ["O", "2e", 0.6577, 0.25, 0.6223], ["O", "2e", 0.7264, 0.25, 0.9233], ["O", "4f", 0.2869, 0.0209, 0.7878]], "relaxed_in": "r²SCAN+U (U = 3 eV on Cu)", "starting_structure": "a measured one from the Crystallography Open Database"}, "values": {"is_altermagnet": true, "largest_spin_moment_within_a_sphere_μB": 0.74, "wave_type": "d", "mean_splitting_in_the_top_1_eV_of_filled_states_eV": 0.038, "mean_splitting_in_the_bottom_1_eV_of_empty_states_eV": 0.01, "largest_splitting_in_those_filled_states_eV": 0.234, "is_clearly_below_other_sorts_of_order": false, "best_other_order_less_best_altermagnet_meV_per_magnetic_atom": -0.2}, "ground_state": {"method": "r²SCAN+U", "program": "dft", "energy_above_hull_meV_per_atom": 0, "magnetic_order": "antiferromagnetic"}, "notes_on_the_results": {"notes": ["In the calculated order, spins are opposed in all of the Cu–Cu pairs at 2.98 Å. The real crystal's pattern can be another.", "It is an altermagnet, of d-wave type. No translation or inversion takes one spin's atoms to the other's, but a twofold screw rotation does. So the two spins' bands are split, with a sign that changes across two surfaces through Γ. Of the orders that were searched, the best that isn't an altermagnet lies within 0.5 meV per Cu of it, which is too close to rank. That compares the best order of each sort on the structure and k-points of the search's rougher runs, and so leaves out what each gains by relaxing. An order that alternates from cell to cell is no altermagnet. For each of the 7 distinct ways to double the cell, the one that is most like this order was also run, with no atom moved from this order's own relaxed structure. The lowest of those, which alternates across the (100) planes, lies within 0.5 meV per Cu of it, which is too close to rank. The energy that is given for the best other order counts the lowest of the doubled cells too.", "The splittings leave out spin–orbit coupling, and are between each band and the same band of the other spin at its k-point. The largest splitting found in the top 1 eV of the filled states is 0.23 eV, between −0.81 and −0.57 eV from the valence top, at a point near k = (0.29, 0.2, −0.33). Bands are paired in order of energy, which understates a splitting where they cross. Here k is in the reciprocal axes of the conventional cell."]}, "run_times": {"this_property": ["r²SCAN+U single point, 8 runs (spin-polarised): from 18 s to 37 s (both of those: 36 atoms, 48 k-points) on 16 vCPUs (AMD EPYC), summing to 3.7 min."]}}